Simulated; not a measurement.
{"material": "amorphous Si₀.₆Al₀.₄O₀.₄N₀.₉₃ on 4H-SiC", "family": "amorphous insulators on GaN and silicon carbide", "design": {"channel": "4H-SiC", "host": "Si", "guest": "Al", "share": 0.4, "nitrogen": 0.7}, "what": "one periodic stack of amorphous Si₀.₆Al₀.₄O₀.₄N₀.₉₃ and 4H-SiC(0001), with two interfaces", "formula": "Al22C120H24N58O24Si153", "method": "Quenched from the melt with the learned potential PET-MAD, and partly relaxed in r²SCAN with the channel's inner planes held. The barriers use this stack's line-up, HSE06 edges for the channel, and dielectric-dependent PBE0 edges for the vibrating glass. The channel is two mirrored halves, whose backs are capped with hydrogen and face each other across a gap.", "check_against_measurements": {"summary": "Barriers for holes were compared with 18 photoemission values from three groups, mostly of simple oxides on GaN. A change of insulator within one group's values was 0.63 eV off, against 1.03 eV for predicting no change, but among the metal oxides alone it was hardly better than predicting no change. Barriers for electrons failed the same check (1.6 eV off, no better than no change), and oxynitrides, the interface's own dipole and the other properties are unchecked.", "properties": {"barrier for holes": {"bar": "missed, with an error in a change of 0.63 eV, where 0.5 was allowed and predicting no change gives 1.03", "least_change_taken_as_resolved": "0.65 eV"}}, "failed": {"barrier for electrons": "an error in a change of 1.63 eV, against a bar of 0.50 and 1.60 for predicting no change"}}, "known_limit": "Against 12 measured cases on GaN and SiC, ten of this method's conduction edges were within about 0.8 eV, as often high as low. MgO's was about 3 eV too low, and that of an oxide of Al and Ti 1.5 eV too high. So a change in the barrier for electrons between insulators was no better than predicting none.", "caveats": ["By our own rule, a cell is partly crystallised if its cations' strongest Bragg peak is over half a perfect crystal's. Glassy ones have 0.15 to 0.4 of it, and some lie between.", "The hybrid's gaps of these glasses can miss those of real films by about 2 eV either way. Silica's is 9.9 eV against a measured 8.9 (Afanas'ev and Stesmans, 2000), and MgO's barriers on GaN are 2.3 eV for holes and 0.1 for electrons, against a measured 1.2 and 2.8 (Supardan and colleagues, 2019)."], "quench_ps": 13.8, "partly_crystallised": false, "strongest_bragg_peak_of_the_cations": 0.18, "barriers_ev": {"electrons": 0.295, "holes": 1.627}, "r2scan_gap_at_one_k_point_ev": 1.787, "largest_force_left_ev_angstrom": 0.069, "structure_from_learned_potential": {"lattice_angstrom": [[9.228, 5.328, 0.0], [-9.228, 5.328, 0.0], [0.0, 0.0, 46.942]], "sites_fractional": [["Si", 0.0048, 0.5035, 0.5858], ["Si", 0.1579, 0.8283, 0.5838], ["Si", 0.9952, 0.9971, 0.5849], ["Si", 0.1656, 0.3379, 0.582], ["Si", 0.3344, 0.6752, 0.585], ["Si", 0.3246, 0.1639, 0.5851], ["Si", 0.4881, 0.4984, 0.5839], ["Si", 0.6661, 0.8313, 0.584], ["Si", 0.5, 0.0047, 0.5837], ["Si", 0.6576, 0.3331, 0.5836], ["Si", 0.8243, 0.66, 0.5821], ["Si", 0.8312, 0.1646, 0.5854], ["C", 0.1661, 0.6673, 0.5698], ["C", 0.3295, 0.9985, 0.5714], ["C", 0.1611, 0.165, 0.5709], ["C", 0.3307, 0.5059, 0.5697], ["C", 0.5026, 0.8383, 0.5711], ["C", 0.4902, 0.3315, 0.5701], ["C", 0.6596, 0.6626, 0.57], ["C", 0.8317, 0.9989, 0.5707], ["C", 0.6661, 0.1695, 0.5708], ["C", 0.8323, 0.4973, 0.5712], ["C", 0.9924, 0.8305, 0.5704], ["C", 0.9956, 0.333, 0.5713], ["Si", 0.1667, 0.6664, 0.5303], ["Si", 0.333, 0.9998, 0.5306], ["Si", 0.1657, 0.166, 0.5304], ["Si", 0.3334, 0.5015, 0.53], ["Si", 0.5004, 0.8343, 0.5305], ["Si", 0.4977, 0.3328, 0.5303], ["Si", 0.6651, 0.6657, 0.53], ["Si", 0.8333, 0.9999, 0.5305], ["Si", 0.6669, 0.1672, 0.5304], ["Si", 0.8337, 0.4994, 0.5305], ["Si", 0.9986, 0.8329, 0.5301], ["Si", 0.9987, 0.3335, 0.5306], ["C", 0.1667, 0.5, 0.5169], ["C", 0.3333, 0.8333, 0.5169], ["C", 0.1667, 1.0, 0.5169], ["C", 0.3333, 0.3333, 0.5169], ["C", 0.5, 0.6667, 0.5169], ["C", 0.5, 0.1667, 0.5169], ["C", 0.6667, 0.5, 0.5169], ["C", 0.8333, 0.8333, 0.5169], ["C", 0.6667, 1.0, 0.5169], ["C", 0.8333, 0.3333, 0.5169], ["C", 0.0, 0.6667, 0.5169], ["C", 0.0, 0.1667, 0.5169], ["Si", 0.1667, 0.5, 0.4765], ["Si", 0.3333, 0.8333, 0.4765], ["Si", 0.1667, 1.0, 0.4765], ["Si", 0.3333, 0.3333, 0.4765], ["Si", 0.5, 0.6667, 0.4765], ["Si", 0.5, 0.1667, 0.4765], ["Si", 0.6667, 0.5, 0.4765], ["Si", 0.8333, 0.8333, 0.4765], ["Si", 0.6667, 1.0, 0.4765], ["Si", 0.8333, 0.3333, 0.4765], ["Si", 0.0, 0.6667, 0.4765], ["Si", 0.0, 0.1667, 0.4765], ["C", 0.1667, 0.6667, 0.4631], ["C", 0.3333, 0.0, 0.4631], ["C", 0.1667, 0.1667, 0.4631], ["C", 0.3333, 0.5, 0.4631], ["C", 0.5, 0.8333, 0.4631], ["C", 0.5, 0.3333, 0.4631], ["C", 0.6667, 0.6667, 0.4631], ["C", 0.8333, 0.0, 0.4631], ["C", 0.6667, 0.1667, 0.4631], ["C", 0.8333, 0.5, 0.4631], ["C", 0.0, 0.8333, 0.4631], ["C", 0.0, 0.3333, 0.4631], ["Si", 0.1667, 0.6667, 0.4229], ["Si", 0.3333, 0.0, 0.4229], ["Si", 0.1667, 0.1667, 0.4229], ["Si", 0.3333, 0.5, 0.4229], ["Si", 0.5, 0.8333, 0.4229], ["Si", 0.5, 0.3333, 0.4229], ["Si", 0.6667, 0.6667, 0.4229], ["Si", 0.8333, 0.0, 0.4229], ["Si", 0.6667, 0.1667, 0.4229], ["Si", 0.8333, 0.5, 0.4229], ["Si", 0.0, 0.8333, 0.4229], ["Si", 0.0, 0.3333, 0.4229], ["C", 1.0, 0.5, 0.4096], ["C", 0.1667, 0.8333, 0.4096], ["C", 0.0, 0.0, 0.4096], ["C", 0.1667, 0.3333, 0.4096], ["C", 0.3333, 0.6667, 0.4096], ["C", 0.3333, 0.1667, 0.4096], ["C", 0.5, 0.5, 0.4096], ["C", 0.6667, 0.8333, 0.4096], ["C", 0.5, 1.0, 0.4096], ["C", 0.6667, 0.3333, 0.4096], ["C", 0.8333, 0.6667, 0.4096], ["C", 0.8333, 0.1667, 0.4096], ["Si", 1.0, 0.5, 0.3692], ["Si", 0.1667, 0.8333, 0.3692], ["Si", 0.0, 0.0, 0.3692], ["Si", 0.1667, 0.3333, 0.3692], ["Si", 0.3333, 0.6667, 0.3692], ["Si", 0.3333, 0.1667, 0.3692], ["Si", 0.5, 0.5, 0.3692], ["Si", 0.6667, 0.8333, 0.3692], ["Si", 0.5, 1.0, 0.3692], ["Si", 0.6667, 0.3333, 0.3692], ["Si", 0.8333, 0.6667, 0.3692], ["Si", 0.8333, 0.1667, 0.3692], ["C", 0.1667, 0.6667, 0.3558], ["C", 0.3333, 0.0, 0.3558], ["C", 0.1667, 0.1667, 0.3558], ["C", 0.3333, 0.5, 0.3558], ["C", 0.5, 0.8333, 0.3558], ["C", 0.5, 0.3333, 0.3558], ["C", 0.6667, 0.6667, 0.3558], ["C", 0.8333, 0.0, 0.3558], ["C", 0.6667, 0.1667, 0.3558], ["C", 0.8333, 0.5, 0.3558], ["C", 0.0, 0.8333, 0.3558], ["C", 0.0, 0.3333, 0.3558], ["H", 0.1667, 0.6667, 0.333], ["H", 0.3333, 0.0, 0.333], ["H", 0.1667, 0.1667, 0.333], ["H", 0.3333, 0.5, 0.333], ["H", 0.5, 0.8333, 0.333], ["H", 0.5, 0.3333, 0.333], ["H", 0.6667, 0.6667, 0.333], ["H", 0.8333, 0.0, 0.333], ["H", 0.6667, 0.1667, 0.333], ["H", 0.8333, 0.5, 0.333], ["H", 0.0, 0.8333, 0.333], ["H", 0.0, 0.3333, 0.333], ["Si", 0.0036, 0.4991, 0.0001], ["Si", 0.1682, 0.8386, 0.0001], ["Si", 0.9939, 0.9987, 0.0011], ["Si", 0.1692, 0.3327, 0.0007], ["Si", 0.3364, 0.6715, 0.0013], ["Si", 0.3296, 0.1662, 0.9987], ["Si", 0.5023, 0.5081, 0.0005], ["Si", 0.6695, 0.8376, 0.0007], ["Si", 0.5066, 0.0048, 0.9991], ["Si", 0.6713, 0.3373, 0.9976], ["Si", 0.842, 0.6646, 0.9957], ["Si", 0.8362, 0.1713, 0.0007], ["C", 0.1685, 0.6706, 0.013], ["C", 0.3367, 0.0032, 0.0129], ["C", 0.1658, 0.165, 0.0139], ["C", 0.3342, 0.5025, 0.0142], ["C", 0.5031, 0.837, 0.0142], ["C", 0.5005, 0.3361, 0.011], ["C", 0.675, 0.6703, 0.012], ["C", 0.8318, 0.0034, 0.0144], ["C", 0.6699, 0.1719, 0.0131], ["C", 0.836, 0.501, 0.0127], ["C", 0.9992, 0.8325, 0.0128], ["C", 0.003, 0.3342, 0.0141], ["Si", 0.1668, 0.6675, 0.0535], ["Si", 0.3339, 0.0006, 0.0532], ["Si", 0.1668, 0.1663, 0.0537], ["Si", 0.3334, 0.5003, 0.054], ["Si", 0.5007, 0.8343, 0.0539], ["Si", 0.5001, 0.3336, 0.0526], ["Si", 0.6693, 0.6673, 0.0529], ["Si", 0.8327, 0.0006, 0.0541], ["Si", 0.6673, 0.1679, 0.0533], ["Si", 0.8334, 0.5004, 0.053], ["Si", 0.9992, 0.8322, 0.0532], ["Si", 0.0001, 0.3333, 0.0539], ["C", 0.1667, 0.5, 0.0669], ["C", 0.3333, 0.8333, 0.0669], ["C", 0.1667, 1.0, 0.0669], ["C", 0.3333, 0.3333, 0.0669], ["C", 0.5, 0.6667, 0.0669], ["C", 0.5, 0.1667, 0.0669], ["C", 0.6667, 0.5, 0.0669], ["C", 0.8333, 0.8333, 0.0669], ["C", 0.6667, 1.0, 0.0669], ["C", 0.8333, 0.3333, 0.0669], ["C", 0.0, 0.6667, 0.0669], ["C", 0.0, 0.1667, 0.0669], ["Si", 0.1667, 0.5, 0.1073], ["Si", 0.3333, 0.8333, 0.1073], ["Si", 0.1667, 1.0, 0.1073], ["Si", 0.3333, 0.3333, 0.1073], ["Si", 0.5, 0.6667, 0.1073], ["Si", 0.5, 0.1667, 0.1073], ["Si", 0.6667, 0.5, 0.1073], ["Si", 0.8333, 0.8333, 0.1073], ["Si", 0.6667, 1.0, 0.1073], ["Si", 0.8333, 0.3333, 0.1073], ["Si", 0.0, 0.6667, 0.1073], ["Si", 0.0, 0.1667, 0.1073], ["C", 0.1667, 0.6667, 0.1207], ["C", 0.3333, 0.0, 0.1207], ["C", 0.1667, 0.1667, 0.1207], ["C", 0.3333, 0.5, 0.1207], ["C", 0.5, 0.8333, 0.1207], ["C", 0.5, 0.3333, 0.1207], ["C", 0.6667, 0.6667, 0.1207], ["C", 0.8333, 0.0, 0.1207], ["C", 0.6667, 0.1667, 0.1207], ["C", 0.8333, 0.5, 0.1207], ["C", 0.0, 0.8333, 0.1207], ["C", 0.0, 0.3333, 0.1207], ["Si", 0.1667, 0.6667, 0.1609], ["Si", 0.3333, 0.0, 0.1609], ["Si", 0.1667, 0.1667, 0.1609], ["Si", 0.3333, 0.5, 0.1609], ["Si", 0.5, 0.8333, 0.1609], ["Si", 0.5, 0.3333, 0.1609], ["Si", 0.6667, 0.6667, 0.1609], ["Si", 0.8333, 0.0, 0.1609], ["Si", 0.6667, 0.1667, 0.1609], ["Si", 0.8333, 0.5, 0.1609], ["Si", 0.0, 0.8333, 0.1609], ["Si", 0.0, 0.3333, 0.1609], ["C", 1.0, 0.5, 0.1742], ["C", 0.1667, 0.8333, 0.1742], ["C", 0.0, 0.0, 0.1742], ["C", 0.1667, 0.3333, 0.1742], ["C", 0.3333, 0.6667, 0.1742], ["C", 0.3333, 0.1667, 0.1742], ["C", 0.5, 0.5, 0.1742], ["C", 0.6667, 0.8333, 0.1742], ["C", 0.5, 1.0, 0.1742], ["C", 0.6667, 0.3333, 0.1742], ["C", 0.8333, 0.6667, 0.1742], ["C", 0.8333, 0.1667, 0.1742], ["Si", 1.0, 0.5, 0.2146], ["Si", 0.1667, 0.8333, 0.2146], ["Si", 0.0, 0.0, 0.2146], ["Si", 0.1667, 0.3333, 0.2146], ["Si", 0.3333, 0.6667, 0.2146], ["Si", 0.3333, 0.1667, 0.2146], ["Si", 0.5, 0.5, 0.2146], ["Si", 0.6667, 0.8333, 0.2146], ["Si", 0.5, 1.0, 0.2146], ["Si", 0.6667, 0.3333, 0.2146], ["Si", 0.8333, 0.6667, 0.2146], ["Si", 0.8333, 0.1667, 0.2146], ["C", 0.1667, 0.6667, 0.228], ["C", 0.3333, 0.0, 0.228], ["C", 0.1667, 0.1667, 0.228], ["C", 0.3333, 0.5, 0.228], ["C", 0.5, 0.8333, 0.228], ["C", 0.5, 0.3333, 0.228], ["C", 0.6667, 0.6667, 0.228], ["C", 0.8333, 0.0, 0.228], ["C", 0.6667, 0.1667, 0.228], ["C", 0.8333, 0.5, 0.228], ["C", 0.0, 0.8333, 0.228], ["C", 0.0, 0.3333, 0.228], ["H", 0.1667, 0.6667, 0.2508], ["H", 0.3333, 0.0, 0.2508], ["H", 0.1667, 0.1667, 0.2508], ["H", 0.3333, 0.5, 0.2508], ["H", 0.5, 0.8333, 0.2508], ["H", 0.5, 0.3333, 0.2508], ["H", 0.6667, 0.6667, 0.2508], ["H", 0.8333, 0.0, 0.2508], ["H", 0.6667, 0.1667, 0.2508], ["H", 0.8333, 0.5, 0.2508], ["H", 0.0, 0.8333, 0.2508], ["H", 0.0, 0.3333, 0.2508], ["Si", 0.8244, 0.311, 0.7723], ["N", 0.1625, 0.3265, 0.9644], ["O", 0.4967, 0.2502, 0.8092], ["Si", 0.9667, 0.0377, 0.8945], ["O", 0.5509, 0.2793, 0.7106], ["N", 0.9909, 0.981, 0.6228], ["N", 0.0514, 0.3638, 0.9153], ["Al", 0.17, 0.437, 0.7828], ["N", 0.5568, 0.0304, 0.83], ["Si", 0.2487, 0.5451, 0.8388], ["N", 0.2287, 0.5251, 0.8736], ["Si", 0.7483, 0.3116, 0.8852], ["Al", 0.2583, 0.2672, 0.9408], ["O", 0.7141, 0.8742, 0.7334], ["N", 0.2996, 0.6597, 0.7184], ["N", 0.8196, 0.1389, 0.6218], ["Al", 0.3255, 0.6742, 0.8997], ["N", 0.6511, 0.1658, 0.9052], ["N", 0.3669, 0.7064, 0.8238], ["Si", 0.618, 0.4077, 0.7951], ["N", 0.1225, 0.9628, 0.6693], ["Al", 0.4792, 0.6757, 0.6466], ["Si", 0.2834, 0.3928, 0.6435], ["O", 0.8167, 0.7546, 0.7759], ["O", 0.6725, 0.823, 0.619], ["N", 0.5597, 0.982, 0.7147], ["Si", 0.3898, 0.8389, 0.7288], ["N", 0.4848, 0.5043, 0.6221], ["Al", 0.0273, 0.21, 0.684], ["Si", 0.6966, 0.0323, 0.8077], ["N", 0.6033, 0.7232, 0.6787], ["N", 0.634, 0.8385, 0.8007], ["Si", 0.7154, 0.7878, 0.8658], ["N", 0.5161, 0.0205, 0.9629], ["O", 0.3489, 0.4152, 0.7262], ["N", 0.0399, 0.1807, 0.869], ["Al", 0.11, 0.9837, 0.9468], ["Si", 0.8378, 0.4407, 0.8362], ["Al", 0.6391, 0.9724, 0.7503], ["Si", 0.9792, 0.2526, 0.8439], ["Al", 0.3497, 0.999, 0.9503], ["N", 0.865, 0.6425, 0.9579], ["N", 0.0102, 0.3936, 0.7641], ["N", 0.3996, 0.1246, 0.8641], ["Si", 0.5177, 0.1755, 0.8376], ["Al", 0.9718, 0.7929, 0.6384], ["N", 0.2545, 0.8719, 0.7151], ["Al", 0.4739, 0.0449, 0.8903], ["Si", 0.1568, 0.0891, 0.6426], ["N", 0.1838, 0.7328, 0.6686], ["Al", 0.2687, 0.4898, 0.7028], ["N", 0.167, 0.8481, 0.9626], ["N", 0.3016, 0.1442, 0.9616], ["O", 0.836, 0.4536, 0.9084], ["N", 0.3212, 0.525, 0.6657], ["Si", 0.025, 0.3455, 0.9502], ["Si", 0.661, 0.4149, 0.7299], ["Si", 0.6395, 0.4913, 0.6317], ["Al", 0.6739, 0.9036, 0.6947], ["O", 0.6236, 0.4971, 0.9215], ["N", 0.6817, 0.3379, 0.9607], ["N", 0.8791, 0.8542, 0.8851], ["N", 0.1793, 0.2338, 0.6619], ["Si", 0.9713, 0.4201, 0.7284], ["N", 0.1303, 0.8023, 0.6194], ["Si", 0.7291, 0.7368, 0.8044], ["N", 0.3479, 0.3494, 0.9041], ["Al", 0.6728, 0.1725, 0.9457], ["N", 0.6286, 0.5499, 0.8131], ["N", 0.5963, 0.6059, 0.8729], ["Si", 0.179, 0.682, 0.6335], ["Si", 0.2159, 0.84, 0.8897], ["N", 0.6653, 0.8434, 0.9629], ["Al", 0.817, 0.9722, 0.6403], ["O", 0.9701, 0.8876, 0.7225], ["N", 0.8436, 0.1711, 0.9619], ["Si", 0.9404, 0.7814, 0.8573], ["Si", 0.6958, 0.6359, 0.6844], ["Al", 0.1723, 0.341, 0.8912], ["O", 0.3992, 0.0544, 0.6708], ["N", 0.3115, 0.1516, 0.6221], ["N", 0.785, 0.3976, 0.8007], ["N", 0.9091, 0.3602, 0.8608], ["O", 0.5198, 0.0422, 0.6198], ["O", 0.0122, 0.5816, 0.717], ["Si", 0.6712, 0.0991, 0.6404], ["Si", 0.7464, 0.4878, 0.94], ["O", 0.0375, 0.5247, 0.6206], ["Si", 0.5048, 0.689, 0.9524], ["N", 0.3773, 0.8449, 0.8771], ["N", 0.3071, 0.9901, 0.912], ["O", 0.6179, 0.8644, 0.8623], ["N", 0.8773, 0.6006, 0.8516], ["Al", 0.0273, 0.4917, 0.8937], ["N", 0.1414, 0.6805, 0.9093], ["N", 0.9638, 0.9847, 0.9652], ["O", 0.8382, 0.0245, 0.9163], ["O", 0.5004, 0.5413, 0.966], ["O", 0.8515, 0.1259, 0.825], ["N", 0.8674, 0.7461, 0.6713], ["O", 0.6451, 0.9622, 0.6591], ["N", 0.6648, 0.3382, 0.8547], ["O", 0.3616, 0.6869, 0.9665], ["N", 0.5597, 0.4114, 0.7613], ["Al", 0.2962, 0.1501, 0.8921], ["N", 0.7898, 0.3638, 0.7397], ["N", 0.462, 0.6476, 0.9179], ["O", 0.7999, 0.6392, 0.6183], ["N", 0.7042, 0.5899, 0.7199], ["N", 0.73, 0.1234, 0.7763], ["N", 0.3408, 0.6998, 0.6213], ["N", 0.1255, 0.3948, 0.8216], ["O", 0.6363, 0.4853, 0.6657], ["Al", 0.0531, 0.664, 0.9472], ["Si", 0.4769, 0.8596, 0.8466], ["Si", 0.244, 0.913, 0.68], ["Al", 0.6669, 0.523, 0.8499], ["Al", 0.4801, 0.1743, 0.6387], ["Si", 0.4521, 0.7335, 0.7884], ["O", 0.1143, 0.8541, 0.8653], ["N", 0.0201, 0.4923, 0.9639], ["Al", 0.8069, 0.773, 0.7395], ["Si", 0.8246, 0.9969, 0.9505], ["O", 0.1791, 0.3564, 0.616], ["Si", 0.5081, 0.5251, 0.9037], ["Si", 0.9624, 0.9058, 0.6888], ["O", 0.6527, 0.2045, 0.663], ["N", 0.8872, 0.0166, 0.6805], ["N", 0.6307, 0.3389, 0.6193], ["N", 0.376, 0.547, 0.7776], ["N", 0.8225, 0.8095, 0.8354], ["Al", 0.5518, 0.1321, 0.6958], ["N", 0.1234, 0.0922, 0.9138], ["Si", 0.4441, 0.4728, 0.7536], ["N", 0.4463, 0.8449, 0.7637], ["N", 0.0557, 0.358, 0.7061], ["Si", 0.1703, 0.6887, 0.704]]}, "structure_after_r2scan": {"lattice_angstrom": [[9.228, 5.328, 0.0], [-9.228, 5.328, 0.0], [0.0, 0.0, 46.942]], "sites_fractional": [["Si", 0.0051, 0.502, 0.5855], ["Si", 0.1573, 0.8262, 0.584], ["Si", 0.9953, 0.9953, 0.5847], ["Si", 0.1661, 0.3363, 0.5821], ["Si", 0.3344, 0.6736, 0.5848], ["Si", 0.3249, 0.1619, 0.5849], ["Si", 0.4887, 0.4971, 0.5838], ["Si", 0.666, 0.8304, 0.584], ["Si", 0.5009, 0.0036, 0.5834], ["Si", 0.6584, 0.333, 0.5837], ["Si", 0.8247, 0.6593, 0.5824], ["Si", 0.8322, 0.164, 0.585], ["C", 0.1661, 0.6663, 0.5698], ["C", 0.3295, 0.9967, 0.5715], ["C", 0.1612, 0.1637, 0.5709], ["C", 0.3307, 0.5043, 0.5697], ["C", 0.5028, 0.837, 0.5711], ["C", 0.4907, 0.3302, 0.5701], ["C", 0.6603, 0.662, 0.5702], ["C", 0.8318, 0.9978, 0.5708], ["C", 0.6667, 0.169, 0.5708], ["C", 0.8329, 0.4971, 0.5714], ["C", 0.9927, 0.8295, 0.5705], ["C", 0.9966, 0.3322, 0.5712], ["Si", 0.1668, 0.6663, 0.5302], ["Si", 0.3329, 0.9992, 0.5307], ["Si", 0.1657, 0.1657, 0.5304], ["Si", 0.3333, 0.5013, 0.53], ["Si", 0.5005, 0.8341, 0.5305], ["Si", 0.4975, 0.3324, 0.5303], ["Si", 0.6652, 0.6656, 0.5301], ["Si", 0.8333, 0.9996, 0.5305], ["Si", 0.6671, 0.1674, 0.5304], ["Si", 0.8339, 0.4993, 0.5306], ["Si", 0.9984, 0.8325, 0.5302], ["Si", 0.999, 0.3333, 0.5306], ["C", 0.1667, 0.5, 0.5169], ["C", 0.3333, 0.8333, 0.5169], ["C", 0.1667, 1.0, 0.5169], ["C", 0.3333, 0.3333, 0.5169], ["C", 0.5, 0.6667, 0.5169], ["C", 0.5, 0.1667, 0.5169], ["C", 0.6667, 0.5, 0.5169], ["C", 0.8333, 0.8333, 0.5169], ["C", 0.6667, 1.0, 0.5169], ["C", 0.8333, 0.3333, 0.5169], ["C", 0.0, 0.6667, 0.5169], ["C", 0.0, 0.1667, 0.5169], ["Si", 0.1667, 0.5, 0.4765], ["Si", 0.3333, 0.8333, 0.4765], ["Si", 0.1667, 1.0, 0.4765], ["Si", 0.3333, 0.3333, 0.4765], ["Si", 0.5, 0.6667, 0.4765], ["Si", 0.5, 0.1667, 0.4765], ["Si", 0.6667, 0.5, 0.4765], ["Si", 0.8333, 0.8333, 0.4765], ["Si", 0.6667, 1.0, 0.4765], ["Si", 0.8333, 0.3333, 0.4765], ["Si", 0.0, 0.6667, 0.4765], ["Si", 0.0, 0.1667, 0.4765], ["C", 0.1667, 0.6667, 0.4631], ["C", 0.3333, 0.0, 0.4631], ["C", 0.1667, 0.1667, 0.4631], ["C", 0.3333, 0.5, 0.4631], ["C", 0.5, 0.8333, 0.4631], ["C", 0.5, 0.3333, 0.4631], ["C", 0.6667, 0.6667, 0.4631], ["C", 0.8333, 0.0, 0.4631], ["C", 0.6667, 0.1667, 0.4631], ["C", 0.8333, 0.5, 0.4631], ["C", 0.0, 0.8333, 0.4631], ["C", 0.0, 0.3333, 0.4631], ["Si", 0.1667, 0.6667, 0.4229], ["Si", 0.3333, 0.0, 0.4229], ["Si", 0.1667, 0.1667, 0.4229], ["Si", 0.3333, 0.5, 0.4229], ["Si", 0.5, 0.8333, 0.4229], ["Si", 0.5, 0.3333, 0.4229], ["Si", 0.6667, 0.6667, 0.4229], ["Si", 0.8333, 0.0, 0.4229], ["Si", 0.6667, 0.1667, 0.4229], ["Si", 0.8333, 0.5, 0.4229], ["Si", 0.0, 0.8333, 0.4229], ["Si", 0.0, 0.3333, 0.4229], ["C", 1.0, 0.5, 0.4096], ["C", 0.1667, 0.8333, 0.4096], ["C", 0.0, 0.0, 0.4096], ["C", 0.1667, 0.3333, 0.4096], ["C", 0.3333, 0.6667, 0.4096], ["C", 0.3333, 0.1667, 0.4096], ["C", 0.5, 0.5, 0.4096], ["C", 0.6667, 0.8333, 0.4096], ["C", 0.5, 1.0, 0.4096], ["C", 0.6667, 0.3333, 0.4096], ["C", 0.8333, 0.6667, 0.4096], ["C", 0.8333, 0.1667, 0.4096], ["Si", 1.0, 0.5, 0.3692], ["Si", 0.1667, 0.8333, 0.3692], ["Si", 0.0, 0.0, 0.3692], ["Si", 0.1667, 0.3333, 0.3692], ["Si", 0.3333, 0.6667, 0.3692], ["Si", 0.3333, 0.1667, 0.3692], ["Si", 0.5, 0.5, 0.3692], ["Si", 0.6667, 0.8333, 0.3692], ["Si", 0.5, 1.0, 0.3692], ["Si", 0.6667, 0.3333, 0.3692], ["Si", 0.8333, 0.6667, 0.3692], ["Si", 0.8333, 0.1667, 0.3692], ["C", 0.1667, 0.6667, 0.3558], ["C", 0.3333, 0.0, 0.3558], ["C", 0.1667, 0.1667, 0.3558], ["C", 0.3333, 0.5, 0.3558], ["C", 0.5, 0.8333, 0.3558], ["C", 0.5, 0.3333, 0.3558], ["C", 0.6667, 0.6667, 0.3558], ["C", 0.8333, 0.0, 0.3558], ["C", 0.6667, 0.1667, 0.3558], ["C", 0.8333, 0.5, 0.3558], ["C", 0.0, 0.8333, 0.3558], ["C", 0.0, 0.3333, 0.3558], ["H", 0.1667, 0.6667, 0.333], ["H", 0.3333, 0.0, 0.333], ["H", 0.1667, 0.1667, 0.333], ["H", 0.3333, 0.5, 0.333], ["H", 0.5, 0.8333, 0.333], ["H", 0.5, 0.3333, 0.333], ["H", 0.6667, 0.6667, 0.333], ["H", 0.8333, 0.0, 0.333], ["H", 0.6667, 0.1667, 0.333], ["H", 0.8333, 0.5, 0.333], ["H", 0.0, 0.8333, 0.333], ["H", 0.0, 0.3333, 0.333], ["Si", 0.0046, 0.4969, 1.0], ["Si", 0.1689, 0.8365, 0.0001], ["Si", 0.9947, 0.9973, 0.0013], ["Si", 0.1708, 0.3313, 0.0007], ["Si", 0.3377, 0.6699, 0.0011], ["Si", 0.3301, 0.1643, 0.9989], ["Si", 0.5031, 0.5067, 0.0005], ["Si", 0.67, 0.8355, 0.0006], ["Si", 0.5074, 0.0029, 0.9992], ["Si", 0.6715, 0.3354, 0.9977], ["Si", 0.8428, 0.6626, 0.9958], ["Si", 0.8372, 0.1695, 0.0007], ["C", 0.1692, 0.6688, 0.0128], ["C", 0.3375, 0.0015, 0.0129], ["C", 0.1665, 0.1638, 0.014], ["C", 0.3351, 0.5012, 0.014], ["C", 0.5038, 0.8354, 0.0141], ["C", 0.5012, 0.3349, 0.0108], ["C", 0.6756, 0.6688, 0.012], ["C", 0.8323, 0.0018, 0.0144], ["C", 0.6708, 0.1703, 0.013], ["C", 0.8368, 0.4991, 0.0126], ["C", 0.0004, 0.8313, 0.0128], ["C", 0.004, 0.3325, 0.0139], ["Si", 0.167, 0.6672, 0.0535], ["Si", 0.3339, 0.0002, 0.0533], ["Si", 0.1668, 0.166, 0.0538], ["Si", 0.3334, 0.5, 0.0539], ["Si", 0.5007, 0.834, 0.0539], ["Si", 0.5001, 0.3334, 0.0527], ["Si", 0.6693, 0.6671, 0.053], ["Si", 0.8326, 0.0003, 0.0542], ["Si", 0.6675, 0.1676, 0.0534], ["Si", 0.8335, 0.4999, 0.053], ["Si", 0.9993, 0.8319, 0.0533], ["Si", 0.0002, 0.3329, 0.0539], ["C", 0.1667, 0.5, 0.0669], ["C", 0.3333, 0.8333, 0.0669], ["C", 0.1667, 1.0, 0.0669], ["C", 0.3333, 0.3333, 0.0669], ["C", 0.5, 0.6667, 0.0669], ["C", 0.5, 0.1667, 0.0669], ["C", 0.6667, 0.5, 0.0669], ["C", 0.8333, 0.8333, 0.0669], ["C", 0.6667, 1.0, 0.0669], ["C", 0.8333, 0.3333, 0.0669], ["C", 0.0, 0.6667, 0.0669], ["C", 0.0, 0.1667, 0.0669], ["Si", 0.1667, 0.5, 0.1073], ["Si", 0.3333, 0.8333, 0.1073], ["Si", 0.1667, 1.0, 0.1073], ["Si", 0.3333, 0.3333, 0.1073], ["Si", 0.5, 0.6667, 0.1073], ["Si", 0.5, 0.1667, 0.1073], ["Si", 0.6667, 0.5, 0.1073], ["Si", 0.8333, 0.8333, 0.1073], ["Si", 0.6667, 1.0, 0.1073], ["Si", 0.8333, 0.3333, 0.1073], ["Si", 0.0, 0.6667, 0.1073], ["Si", 0.0, 0.1667, 0.1073], ["C", 0.1667, 0.6667, 0.1207], ["C", 0.3333, 0.0, 0.1207], ["C", 0.1667, 0.1667, 0.1207], ["C", 0.3333, 0.5, 0.1207], ["C", 0.5, 0.8333, 0.1207], ["C", 0.5, 0.3333, 0.1207], ["C", 0.6667, 0.6667, 0.1207], ["C", 0.8333, 0.0, 0.1207], ["C", 0.6667, 0.1667, 0.1207], ["C", 0.8333, 0.5, 0.1207], ["C", 0.0, 0.8333, 0.1207], ["C", 0.0, 0.3333, 0.1207], ["Si", 0.1667, 0.6667, 0.1609], ["Si", 0.3333, 0.0, 0.1609], ["Si", 0.1667, 0.1667, 0.1609], ["Si", 0.3333, 0.5, 0.1609], ["Si", 0.5, 0.8333, 0.1609], ["Si", 0.5, 0.3333, 0.1609], ["Si", 0.6667, 0.6667, 0.1609], ["Si", 0.8333, 0.0, 0.1609], ["Si", 0.6667, 0.1667, 0.1609], ["Si", 0.8333, 0.5, 0.1609], ["Si", 0.0, 0.8333, 0.1609], ["Si", 0.0, 0.3333, 0.1609], ["C", 1.0, 0.5, 0.1742], ["C", 0.1667, 0.8333, 0.1742], ["C", 0.0, 0.0, 0.1742], ["C", 0.1667, 0.3333, 0.1742], ["C", 0.3333, 0.6667, 0.1742], ["C", 0.3333, 0.1667, 0.1742], ["C", 0.5, 0.5, 0.1742], ["C", 0.6667, 0.8333, 0.1742], ["C", 0.5, 1.0, 0.1742], ["C", 0.6667, 0.3333, 0.1742], ["C", 0.8333, 0.6667, 0.1742], ["C", 0.8333, 0.1667, 0.1742], ["Si", 1.0, 0.5, 0.2146], ["Si", 0.1667, 0.8333, 0.2146], ["Si", 0.0, 0.0, 0.2146], ["Si", 0.1667, 0.3333, 0.2146], ["Si", 0.3333, 0.6667, 0.2146], ["Si", 0.3333, 0.1667, 0.2146], ["Si", 0.5, 0.5, 0.2146], ["Si", 0.6667, 0.8333, 0.2146], ["Si", 0.5, 1.0, 0.2146], ["Si", 0.6667, 0.3333, 0.2146], ["Si", 0.8333, 0.6667, 0.2146], ["Si", 0.8333, 0.1667, 0.2146], ["C", 0.1667, 0.6667, 0.228], ["C", 0.3333, 0.0, 0.228], ["C", 0.1667, 0.1667, 0.228], ["C", 0.3333, 0.5, 0.228], ["C", 0.5, 0.8333, 0.228], ["C", 0.5, 0.3333, 0.228], ["C", 0.6667, 0.6667, 0.228], ["C", 0.8333, 0.0, 0.228], ["C", 0.6667, 0.1667, 0.228], ["C", 0.8333, 0.5, 0.228], ["C", 0.0, 0.8333, 0.228], ["C", 0.0, 0.3333, 0.228], ["H", 0.1667, 0.6667, 0.2508], ["H", 0.3333, 0.0, 0.2508], ["H", 0.1667, 0.1667, 0.2508], ["H", 0.3333, 0.5, 0.2508], ["H", 0.5, 0.8333, 0.2508], ["H", 0.5, 0.3333, 0.2508], ["H", 0.6667, 0.6667, 0.2508], ["H", 0.8333, 0.0, 0.2508], ["H", 0.6667, 0.1667, 0.2508], ["H", 0.8333, 0.5, 0.2508], ["H", 0.0, 0.8333, 0.2508], ["H", 0.0, 0.3333, 0.2508], ["Si", 0.8393, 0.3102, 0.7733], ["N", 0.1645, 0.3228, 0.9642], ["O", 0.5061, 0.2434, 0.8095], ["Si", 0.9744, 0.0344, 0.8947], ["O", 0.5617, 0.277, 0.7108], ["N", 0.9907, 0.977, 0.6229], ["N", 0.0547, 0.3606, 0.9151], ["Al", 0.1935, 0.4345, 0.781], ["N", 0.5661, 0.0272, 0.8304], ["Si", 0.259, 0.5419, 0.8386], ["N", 0.2343, 0.5225, 0.8735], ["Si", 0.7564, 0.3074, 0.8856], ["Al", 0.2603, 0.2625, 0.9408], ["O", 0.7198, 0.8764, 0.7334], ["N", 0.3067, 0.6573, 0.7185], ["N", 0.8223, 0.1392, 0.6215], ["Al", 0.3319, 0.6721, 0.8996], ["N", 0.6571, 0.1616, 0.9055], ["N", 0.3771, 0.7033, 0.8235], ["Si", 0.6253, 0.4007, 0.7953], ["N", 0.1197, 0.9539, 0.6692], ["Al", 0.4765, 0.6714, 0.6461], ["Si", 0.2844, 0.3877, 0.6435], ["O", 0.8201, 0.7483, 0.7762], ["O", 0.6722, 0.8231, 0.6192], ["N", 0.5639, 0.9811, 0.7145], ["Si", 0.3951, 0.8363, 0.729], ["N", 0.4845, 0.502, 0.6221], ["Al", 0.0331, 0.2046, 0.6846], ["Si", 0.7068, 0.0294, 0.808], ["N", 0.6005, 0.724, 0.6785], ["N", 0.6443, 0.8373, 0.8011], ["Si", 0.7223, 0.7828, 0.8663], ["N", 0.5174, 0.0174, 0.9628], ["O", 0.3596, 0.4135, 0.7255], ["N", 0.0495, 0.1776, 0.8691], ["Al", 0.1119, 0.9808, 0.9477], ["Si", 0.8468, 0.4363, 0.8367], ["Al", 0.6462, 0.9765, 0.7501], ["Si", 0.9918, 0.2502, 0.8436], ["Al", 0.3517, 0.9964, 0.9504], ["N", 0.868, 0.6396, 0.9578], ["N", 0.0248, 0.3906, 0.7643], ["N", 0.4064, 0.1203, 0.8642], ["Si", 0.5261, 0.1707, 0.838], ["Al", 0.9693, 0.7873, 0.6394], ["N", 0.2595, 0.8678, 0.715], ["Al", 0.481, 0.041, 0.8904], ["Si", 0.1571, 0.0837, 0.6424], ["N", 0.1853, 0.7287, 0.6687], ["Al", 0.277, 0.4863, 0.7029], ["N", 0.1685, 0.8456, 0.9624], ["N", 0.3022, 0.1401, 0.9618], ["O", 0.841, 0.4496, 0.9085], ["N", 0.3221, 0.5198, 0.6656], ["Si", 0.0283, 0.3433, 0.95], ["Si", 0.6675, 0.4038, 0.7318], ["Si", 0.6382, 0.4897, 0.6322], ["Al", 0.6778, 0.9048, 0.6945], ["O", 0.6281, 0.4924, 0.9213], ["N", 0.6835, 0.3344, 0.9606], ["N", 0.8872, 0.8514, 0.8852], ["N", 0.1816, 0.2282, 0.6618], ["Si", 0.9828, 0.4172, 0.7289], ["N", 0.1263, 0.7963, 0.6197], ["Si", 0.7334, 0.7294, 0.805], ["N", 0.352, 0.3457, 0.9042], ["Al", 0.675, 0.169, 0.946], ["N", 0.6372, 0.5431, 0.8136], ["N", 0.6027, 0.6009, 0.8731], ["Si", 0.178, 0.6778, 0.6334], ["Si", 0.2232, 0.8382, 0.8896], ["N", 0.6675, 0.8421, 0.9626], ["Al", 0.8188, 0.9728, 0.64], ["O", 0.9715, 0.8793, 0.7232], ["N", 0.8465, 0.1688, 0.9617], ["Si", 0.9469, 0.776, 0.8578], ["Si", 0.6868, 0.6327, 0.685], ["Al", 0.1771, 0.3386, 0.8914], ["O", 0.398, 0.0508, 0.6707], ["N", 0.3118, 0.1478, 0.622], ["N", 0.7964, 0.3942, 0.8014], ["N", 0.9196, 0.3567, 0.8608], ["O", 0.5232, 0.0422, 0.6197], ["O", 0.0194, 0.5769, 0.7172], ["Si", 0.6756, 0.1017, 0.6401], ["Si", 0.7503, 0.4842, 0.9402], ["O", 0.0386, 0.5207, 0.6205], ["Si", 0.5079, 0.6865, 0.9523], ["N", 0.3841, 0.8416, 0.8768], ["N", 0.3146, 0.9875, 0.9119], ["O", 0.6255, 0.8597, 0.8626], ["N", 0.8871, 0.5968, 0.852], ["Al", 0.0348, 0.4901, 0.8934], ["N", 0.147, 0.6782, 0.909], ["N", 0.9654, 0.9823, 0.9654], ["O", 0.8452, 0.0214, 0.9162], ["O", 0.5036, 0.5396, 0.9659], ["O", 0.8612, 0.1231, 0.8255], ["N", 0.8637, 0.7353, 0.6734], ["O", 0.6547, 0.9693, 0.6596], ["N", 0.6736, 0.3347, 0.8551], ["O", 0.3643, 0.6838, 0.9662], ["N", 0.5693, 0.4005, 0.7619], ["Al", 0.3019, 0.1457, 0.8922], ["N", 0.8024, 0.3624, 0.7406], ["N", 0.4686, 0.6458, 0.9176], ["O", 0.7991, 0.6381, 0.619], ["N", 0.6762, 0.5812, 0.7227], ["N", 0.7408, 0.1221, 0.7767], ["N", 0.3403, 0.6977, 0.6212], ["N", 0.1416, 0.3905, 0.8209], ["O", 0.6316, 0.4833, 0.6664], ["Al", 0.0563, 0.6614, 0.9471], ["Si", 0.4855, 0.8557, 0.8465], ["Si", 0.2443, 0.9078, 0.6801], ["Al", 0.6761, 0.5192, 0.8504], ["Al", 0.4806, 0.1723, 0.6385], ["Si", 0.4648, 0.7325, 0.7875], ["O", 0.122, 0.8517, 0.865], ["N", 0.023, 0.4897, 0.9636], ["Al", 0.8078, 0.7744, 0.7405], ["Si", 0.8275, 0.9949, 0.9505], ["O", 0.1803, 0.3515, 0.6161], ["Si", 0.5127, 0.5211, 0.9039], ["Si", 0.9622, 0.8985, 0.6895], ["O", 0.6514, 0.2038, 0.6625], ["N", 0.8907, 0.0119, 0.681], ["N", 0.631, 0.3392, 0.6196], ["N", 0.4025, 0.5545, 0.7749], ["N", 0.8283, 0.8013, 0.8358], ["Al", 0.5524, 0.1272, 0.6951], ["N", 0.1294, 0.0872, 0.9143], ["Si", 0.4858, 0.4925, 0.7482], ["N", 0.4562, 0.8468, 0.7636], ["N", 0.0632, 0.354, 0.7062], ["Si", 0.1767, 0.6848, 0.704]]}, "definitions": "The barrier for holes is the channel's valence edge less the insulator's, and that for electrons is the insulator's conduction edge less the channel's. By our own rule, the glass's valence edge passes over one filled level for every 20 anions, which in oxides usually puts it 0.2 to 0.7 eV under the highest, and with nitrogen can put it further. Its conduction edge passes over up to as many empty levels that are spread over fewer than ten atoms.", "run_times": ["r²SCAN and HSE06 on the channel's crystal (8 atoms): 8 s on 16 vCPUs (Intel Xeon).", "melt, quench and vibrations of the glass with PET-MAD, 6 runs (133 atoms): 3,503 to 4,142 s each on 4 vCPUs (AMD EPYC).", "r²SCAN relaxation of the glass in the DFT code, 5 runs (133 atoms): 135 to 203 s each on 16 vCPUs (Intel Xeon).", "levels of the glass in the DFT code, once with HSE06 and twice with dielectric-dependent PBE0, 5 runs (133 atoms): 244 to 558 s each on 16 vCPUs (Intel Xeon).", "r²SCAN relaxation of the glass in the DFT code, with no result: 449 s on 16 vCPUs (Intel Xeon).", "melt and quench of the insulator on the channel with PET-MAD, 10 runs (305 atoms): 1,590 to 4,075 s each on 16 vCPUs (AMD EPYC).", "r²SCAN relaxation of the stack in the DFT code, 10 runs (401 atoms): 188 to 336 s each on 16 vCPUs (Intel Xeon)."]}